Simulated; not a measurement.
{"formula": "RbBi3S5", "space_group": "Pnma", "property": "phonon spectrum", "method": {"name": "harmonic phonons by finite displacements in r²SCAN+rVV10", "program": "The DFT code for the forces and phonopy 4.13 for the interpolation, with our own scripts for the force constants and sums", "known_error": "In our tests of r²SCAN on insulators without moments, the highest optical frequency at Γ, without any longitudinal shift, was typically 1.3% from the measured one (91 crystals) and the entropy at 298 K 1.2% (62), with nine in ten within about 6 and 4%, but one soft polar mode was 30% too low."}, "notes": ["The force constants are from frozen waves at 8 distinct wavevectors, on a superlattice that is at least 8 Å across.", "The LO–TO splitting is from Born charges and ε∞ found by perturbation theory with r²SCAN.", "On a superlattice under 10 Å across the displacements may be off by 5% or more, since it has few of the long waves on which they rest.", "The sums over the modes are given whether or not the crystal survives to each temperature, and leave out anharmonicity and thermal expansion.", "An instability between the calculated wavevectors could be missed, as could a weak one to a uniform strain.", "The Debye temperature is that of a Debye spectrum with the same mean frequency, and can lie far from the usual one, which rests on the sound waves.", "The dispersion's lines are in the reciprocal axes of the conventional cell, and run from Γ up to the wave that doubles the primitive cell. A point with * is interpolated, which is least sure for the lowest branches, and can make a real mode imaginary. At ζ = 0 the longitudinal modes have their shift for that direction. On a superlattice under 10 Å across, a low mode with * can be off by half or more, as one was in our test of HfVGe. Only the lowest and the highest modes are listed, and … stands for the rest.", "Wavevectors q are in the reciprocal axes of the conventional cell.", "The vibrations are calculated without spin–orbit coupling, which can shift them with such heavy atoms.", "The remaining notes are on the crystal's structure and ground state.", "Without spin–orbit coupling, the gap in r²SCAN+rVV10 of a compound of Pb, Bi or Po can be far wider than the real one, as it is in PbTe and Bi₂Te₃.", "With spin–orbit coupling a gap in r²SCAN+rVV10 is usually too narrow, so it needn't be nearer the real one than the gap without."], "caution": "The crystal's structure or ground state is in some doubt; see the notes after the results.", "structure": {"cell": {"a": 11.758, "b": 4.063, "c": 21.107}, "sites": [["Rb", "4c", 0.0036, 0.25, 0.1083], ["Bi", "4c", 0.1317, 0.25, 0.6434], ["Bi", "4c", 0.1492, 0.25, 0.307], ["Bi", "4c", 0.324, 0.25, 0.9739], ["S", "4c", 0.0148, 0.25, 0.4191], ["S", "4c", 0.2151, 0.25, 0.8663], ["S", "4c", 0.2418, 0.25, 0.1875], ["S", "4c", 0.2996, 0.25, 0.5257], ["S", "4c", 0.4902, 0.25, 0.759]], "relaxed_in": "r²SCAN+rVV10", "starting_structure": "a calculated one from the Materials Cloud three-dimensional crystals database, as copied in the data set Massive Atomic Diversity"}, "values": {"has_imaginary_modes": false, "highest_frequency_cm-1": 316, "optical_frequencies_at_gamma_cm-1": [15, 20, 26, 27, 31, 31, 36, 38, 40, 40, 41, 42, 42, 43, 44, 44, 45, 46, 46, 47, 47, 47, 48, 50, 50, 52, 52, 53, 54, 57, 64, 65, 68, 77, 79, 86, 86, 87, 88, 89, 90, 96, 97, 109, 110, 110, 110, 112, 112, 114, 114, 124, 126, 135, 135, 137, 138, 147, 148, 151, 154, 166, 168, 174, 179, 179, 180, 192, 193, 194, 194, 194, 195, 210, 210, 210, 211, 222, 224, 224, 224, 224, 225, 226, 227, 232, 232, 239, 240, 244, 245, 249, 251, 252, 253, 266, 271, 272, 276, 279, 279, 298, 299, 302, 316], "frequencies_at_zone_boundary_cm-1": {"q = (0, 0, 1/2)": [10, 10, 14, 14, 22, 22, 28, 28, 29, 29, 39, 39, 41, 41, 42, 42, 44, 44, 45, 45, 46, 46, 47, 47, 48, 48, 50, 50, 52, 52, 52, 52, 64, 64, 65, 65, 78, 78, 86, 86, 88, 88, 90, 90, 97, 97, 109, 109, 110, 110, 113, 113, 113, 113, 127, 127, 135, 135, 138, 138, 146, 146, 158, 158, 172, 172, 178, 178, 183, 183, 194, 194, 194, 194, 205, 205, 210, 210, 210, 210, 223, 223, 224, 224, 225, 225, 230, 230, 236, 236, 240, 240, 246, 246, 250, 250, 253, 253, 271, 271, 278, 278, 279, 279, 298, 298, 315, 315], "q = (1/2, 0, 0)": [17, 17, 21, 21, 22, 22, 25, 25, 32, 32, 38, 38, 41, 41, 43, 43, 44, 44, 46, 46, 47, 47, 49, 49, 50, 50, 52, 52, 53, 53, 59, 59, 63, 63, 67, 67, 70, 70, 73, 73, 83, 83, 91, 91, 104, 104, 106, 106, 109, 109, 113, 113, 117, 117, 132, 132, 136, 136, 137, 137, 148, 148, 155, 155, 168, 168, 177, 177, 181, 181, 194, 194, 194, 194, 197, 197, 210, 210, 210, 210, 215, 215, 223, 223, 225, 225, 233, 233, 235, 235, 237, 237, 248, 248, 251, 251, 262, 262, 269, 269, 275, 275, 281, 281, 300, 300, 310, 310], "q = (1/2, 0, 1/2)": [17, 17, 19, 19, 21, 21, 25, 25, 36, 36, 36, 36, 41, 41, 42, 42, 43, 43, 47, 47, 47, 47, 49, 49, 51, 51, 51, 51, 55, 55, 58, 58, 61, 61, 68, 68, 71, 71, 73, 73, 84, 84, 90, 90, 104, 104, 106, 106, 109, 109, 113, 113, 117, 117, 128, 128, 136, 136, 136, 136, 145, 145, 158, 158, 175, 175, 178, 178, 183, 183, 187, 187, 194, 194, 194, 194, 210, 210, 210, 210, 216, 216, 223, 223, 225, 225, 232, 232, 235, 235, 236, 236, 249, 249, 251, 251, 263, 263, 267, 267, 276, 276, 281, 281, 301, 301, 310, 310], "q = (1/2, 1/2, 0)": [35, 35, 35, 35, 48, 48, 48, 48, 50, 50, 50, 50, 52, 52, 52, 52, 55, 55, 55, 55, 59, 59, 59, 59, 64, 64, 64, 64, 72, 72, 72, 72, 74, 74, 74, 74, 85, 85, 85, 85, 94, 94, 94, 94, 102, 102, 102, 102, 116, 116, 116, 116, 126, 126, 126, 126, 147, 147, 147, 147, 152, 152, 152, 152, 169, 169, 169, 169, 174, 174, 174, 174, 186, 186, 186, 186, 207, 207, 207, 207, 214, 214, 214, 214, 216, 216, 216, 216, 228, 228, 228, 228, 237, 237, 237, 237, 259, 259, 259, 259, 267, 267, 267, 267, 270, 270, 270, 270], "q = (1/2, 1/2, 1/2)": [35, 35, 35, 35, 48, 48, 48, 48, 50, 50, 50, 50, 52, 52, 52, 52, 55, 55, 55, 55, 59, 59, 59, 59, 64, 64, 64, 64, 72, 72, 72, 72, 74, 74, 74, 74, 85, 85, 85, 85, 94, 94, 94, 94, 102, 102, 102, 102, 119, 119, 119, 119, 124, 124, 124, 124, 147, 147, 147, 147, 152, 152, 152, 152, 169, 169, 169, 169, 174, 174, 174, 174, 186, 186, 186, 186, 207, 207, 207, 207, 214, 214, 214, 214, 216, 216, 216, 216, 228, 228, 228, 228, 237, 237, 237, 237, 259, 259, 259, 259, 267, 267, 267, 267, 270, 270, 270, 270], "q = (0, 1/2, 0)": [36, 36, 37, 37, 47, 47, 48, 48, 49, 49, 51, 51, 52, 52, 54, 54, 54, 54, 55, 55, 57, 57, 58, 58, 61, 61, 61, 61, 63, 63, 69, 69, 76, 76, 76, 76, 85, 85, 90, 90, 94, 94, 99, 99, 104, 104, 109, 109, 115, 115, 117, 117, 122, 122, 127, 127, 143, 143, 149, 149, 151, 151, 153, 153, 168, 168, 168, 168, 172, 172, 177, 177, 184, 184, 189, 189, 204, 204, 209, 209, 212, 212, 213, 213, 217, 217, 218, 218, 227, 227, 228, 228, 230, 230, 246, 246, 253, 253, 261, 261, 267, 267, 267, 267, 271, 271, 271, 271], "q = (0, 1/2, 1/2)": [36, 36, 37, 37, 47, 47, 48, 48, 48, 48, 50, 50, 52, 52, 54, 54, 54, 54, 55, 55, 56, 56, 58, 58, 60, 60, 61, 61, 63, 63, 69, 69, 74, 74, 77, 77, 85, 85, 91, 91, 94, 94, 99, 99, 103, 103, 109, 109, 112, 112, 118, 118, 124, 124, 127, 127, 141, 141, 148, 148, 151, 151, 155, 155, 167, 167, 170, 170, 174, 174, 174, 174, 185, 185, 188, 188, 205, 205, 209, 209, 212, 212, 214, 214, 218, 218, 218, 218, 227, 227, 228, 228, 230, 230, 246, 246, 252, 252, 262, 262, 265, 265, 269, 269, 270, 270, 271, 271]}, "dispersion_cm-1": {"(ζ, 0, 0)": {"ζ = 0": [0, 0, 0, 15, 20, 26, 27, 31, 31, 36, 38, 40, 40, 41, 42, 42, 43, 44, "…", 283, 298, 302, 305, 316], "ζ = 1/4*": [10, 12, 16, 20, 22, 23, 26, 29, 29, 32, 38, 40, 41, 42, 42, 43, "…", 282, 299, 302, 306, 314], "ζ = 1/2": [17, 17, 21, 21, 22, 22, 25, 25, 32, 32, 38, 38, 41, 41, 43, 43, 44, 44, 46, 46, 47, 47, 49, 49, 50, 50, 51, 51, 53, 53, "…", 269, 269, 275, 275, 281, 281, 300, 300, 310, 310]}, "(0, ζ, 0)": {"ζ = 0": [0, 0, 0, 15, 20, 26, 27, 31, 31, 36, 38, 40, 40, 41, 42, 42, 43, 44, "…", 279, 298, 299, 302, 316], "ζ = 1/4*": [29, 30, 30, 31, 35, 36, 38, 39, 39, 41, 42, 42, 42, 45, 48, "…", 270, 276, 276, 278, 279], "ζ = 1/2": [36, 36, 37, 37, 47, 47, 48, 48, 49, 49, 51, 51, 52, 52, 54, 54, 54, 54, 55, 55, 57, 57, 58, 58, 61, 61, 61, 61, 63, 63, "…", 261, 261, 267, 267, 267, 267, 271, 271, 271, 271]}, "(0, 0, ζ)": {"ζ = 0": [0, 0, 0, 15, 20, 26, 27, 31, 31, 36, 38, 40, 40, 41, 42, 43, 44, 44, "…", 280, 298, 299, 315, 316], "ζ = 1/4*": [5, 7, 11, 14, 19, 27, 28, 30, 30, 32, 38, 40, 40, 41, 42, "…", 280, 298, 299, 315, 316], "ζ = 1/2": [10, 10, 14, 14, 22, 22, 28, 28, 29, 29, 39, 39, 41, 41, 42, 42, 44, 44, 45, 45, 46, 46, 47, 47, 48, 48, 50, 50, 52, 52, "…", 271, 271, 278, 278, 279, 279, 298, 298, 315, 315]}}, "density_of_states": {"bin_width_cm-1": 20, "percent_of_modes": [1, 7, 16, 12, 7, 6, 3, 6, 7, 8, 9, 7, 4, 7, 1, 0]}, "mean_frequency_cm-1": 140, "mean_frequency_by_element_cm-1": {"Rb": 64, "Bi": 76, "S": 193}, "debye_temperature_of_the_mean_frequency_K": 268, "widest_gap_cm-1": 0, "zero_point_energy_meV_per_atom": 26.0, "vibrational_free_energy_meV_per_atom": {"50 K": 25, "100 K": 18, "200 K": -8, "298 K": -44, "600 K": -201, "1000 K": -467}, "vibrational_entropy_J_per_K_mol_atoms": {"50 K": 7.5, "100 K": 17.2, "200 K": 31.3, "298 K": 40.5, "600 K": 57.5, "1000 K": 70.2}, "isochoric_heat_capacity_J_per_K_mol_atoms": {"50 K": 10.4, "100 K": 17.6, "200 K": 22.5, "298 K": 23.8, "600 K": 24.6, "1000 K": 24.8}, "isochoric_specific_heat_at_298_K_J_per_g_K": 0.245, "mean_on_site_force_constant_N_per_m": {"Rb": 25, "Bi": 102, "S": 77}, "rms_displacement_along_one_axis_at_298_K_Å": {"Rb": 0.184, "Bi": 0.12, "S": 0.122}, "rms_displacement_along_one_axis_at_0_K_Å": {"Rb": 0.06, "Bi": 0.038, "S": 0.057}, "rms_displacement_by_axis_at_298_K_Å": {"Rb": {"a": 0.142, "b": 0.158, "c": 0.237}, "Bi": {"a": 0.128, "b": 0.11, "c": 0.122}, "S": {"a": 0.129, "b": 0.109, "c": 0.126}}}, "ground_state": {"method": "r²SCAN+rVV10", "program": "dft", "energy_above_hull_meV_per_atom": 0, "magnetic_order": "none"}, "notes_on_the_results": {"notes": ["The optical frequencies at Γ are without the shift of the longitudinal modes, which takes none above the highest.", "The zone's boundary is listed only where a wave doubles the cell. The softest mode there has 73% of its kinetic energy on Bi and 17% on S, and moves the atoms mostly along b.", "The spectrum has no gap wider than 6 cm⁻¹.", "The remaining notes are on the crystal's structure and ground state.", "The ground state's band edges weren't searched for again with spin–orbit coupling, so its gap with that may be too wide."]}, "run_times": {"this_property": ["r²SCAN+rVV10 single point, 149 runs: from 54 s (36 atoms, 48 k-points) to 6.5 min (72 atoms, 24 k-points) on 16 vCPUs, summing to 8.1 h.", "r²SCAN DFPT permittivity and Born charges with their ground state (36 atoms, 16 k-points, 54-point k-mesh for the density and further k-points of its own for the field's response): 4.1 min on 16 vCPUs (Intel Xeon).", "phonopy, phonon spectrum and thermal properties from given force constants (36 atoms): 7 s on 4 vCPUs (AMD EPYC).", "phonopy, phonon density of states from given force constants (36 atoms): 3 s on 4 vCPUs (AMD EPYC).", "phonopy, phonon dispersion from given force constants (36 atoms): 2 s on 4 vCPUs (AMD EPYC).", "Together these used 131 vCPU-hours."]}}